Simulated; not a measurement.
{"formula": "Nd4FeOS6", "space_group": "P6_3mc", "property": "electronic permittivity and Born charges", "method": {"name": "HSE06 perturbation theory, with the ions held, on the structure from r²SCAN, in its magnetic order and averaged over that order's domains", "program": "our DFT code", "known_error": "In our tests of HSE06 on 15 magnetic insulators, beside four in which it gave no value or didn't finish, the electronic permittivity was typically 6% from the measured one, and no crystal's mean error was much over 10%, except in two compounds of Eu, whose values were 20 and 51% too high, but no tested crystal had 4f in the core."}, "notes": ["The indices and the reflectance, at normal incidence, hold well below the gap and above the vibrations, and the polarisability is by Clausius and Mossotti's relation. A single permittivity is a mean over directions, and the single index and the reflectance follow from the mean electronic permittivity. The principal indices are listed lowest first, and the birefringence is their spread.", "Tensors have x along a and y in the plane of a and b, and a Born tensor is that of the atom at its site's listed position, with a row for each direction of the field. An element's sites are numbered in the structure's order.", "The structure's stability wasn't tested in HSE06.", "The remaining notes are on the crystal's structure and ground state.", "Nd is calculated as trivalent, with its 4f electrons held in the core, so their moment and levels are left out. Its PAW file is pslibrary's, regenerated with an added f projector that was set by agreement with VASP.", "r²SCAN can choose the wrong magnetic order, or give one to a crystal that really has none."], "caution": "Some of these results are doubtful; see the notes after them.", "structure": {"cell": {"a": 9.341, "c": 6.719}, "sites": [["Nd", "2b", "1/3", "2/3", 0], ["Nd", "6c", 0.1976, 0.8024, 0.4689], ["Fe", "2a", 0, 0, 0.292], ["O", "2b", "1/3", "2/3", 0.3448], ["S", "6c", 0.1215, 0.8785, 0.0727], ["S", "6c", 0.4691, 0.5309, 0.7478]], "relaxed_in": "r²SCAN", "starting_structure": "a calculated one from the Materials Project"}, "values": {"electronic_permittivity": 6.56, "refractive_index": 2.56, "principal_refractive_indices": [2.547, 2.547, 2.587], "birefringence": 0.04, "reflectance_below_the_gap": 0.192, "electronic_polarisability_Å3_per_formula_unit": 39.4, "electronic_permittivity_tensor": [[6.49, 0, 0], [0, 6.49, 0], [0, 0, 6.69]], "born_charges_e": [{"site": "Nd1", "mean": 4.3, "tensor": [[4.15, 0, 0], [0, 4.15, 0], [0, 0, 4.61]]}, {"site": "Nd2", "mean": 4.16, "tensor": [[4.43, -0.3, 0.25], [-0.3, 4.08, -0.14], [-0.01, 0, 3.97]]}, {"site": "Fe", "mean": 2.14, "tensor": [[1.77, 0, 0], [0, 1.77, 0], [0, 0, 2.88]]}, {"site": "O", "mean": -3.28, "tensor": [[-3.23, 0, 0], [0, -3.23, 0], [0, 0, -3.39]]}, {"site": "S1", "mean": -2.55, "tensor": [[-2.53, 0.02, -0.13], [0.02, -2.5, 0.08], [-0.14, 0.08, -2.64]]}, {"site": "S2", "mean": -2.66, "tensor": [[-2.63, -0.02, -0.04], [-0.02, -2.65, 0.02], [-0.13, 0.07, -2.7]]}]}, "ground_state": {"method": "r²SCAN", "program": "our DFT code", "energy_above_hull_meV_per_atom": 37, "magnetic_order_without_4f_moments": "ferromagnetic", "kind_of_order_is_decided_in_this_method": false}, "notes_on_the_results": {"notes": ["Where the gap without exact exchange is narrow or closed, as it is here, HSE06's electronic permittivity can be far off.", "The remaining notes are on the crystal's structure and ground state.", "The magnetic order is undecided, since an order that lay near or below parallel spins in rougher runs has no final run on this structure.", "A distortion to a lower symmetry strains the crystal by up to 0.8% and shifts atoms by up to 0.09 Å, which is averaged out in the structure that is given.", "Without a U, the gap in r²SCAN of a compound with moments on an open d shell can be several times too narrow."]}, "run_times": {"this_property": ["Our DFT code, HSE06 single point (24 atoms, 24 k-points, spin-polarised): 36 min on 16 vCPUs (AMD EPYC).", "Our DFT code, HSE06 DFPT permittivity and Born charges with their ground state (24 atoms, 24 k-points, spin-polarised): 5.0 h on 32 vCPUs (AMD EPYC).", "Together these used 168 vCPU-hours."]}}